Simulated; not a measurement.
{"formula": "LaPaSi2O8", "space_group": "I-4m2", "property": "effective masses", "method": {"name": "r²SCAN without spin–orbit coupling or phonons, as the bare bands' conductivity masses, averaged over each edge's carriers at 300 K", "program": "The DFT code and BoltzTraP2 26.3.1"}, "notes": ["A carrier's mass is the harmonic mean over directions.", "The distance to the next band is the least at one k-point, among the states within 0.1 eV of the edge.", "Values are capped at 50 mₑ. A heavier mass is only rough, and the interpolation's noise can make it far too light.", "In reality an actinide's 5f bands are much changed by spin–orbit coupling and by correlation, which are left out, so the figures for any edge that is made of them are only a rough guide.", "Coordinates of k are in the reciprocal axes of the conventional cell.", "The remaining notes are on the crystal's structure and ground state.", "Few compounds of Pa have been made, so a missing competing phase is likelier than usual.", "Where empty 5f levels set the gap, that in r²SCAN can be far narrower than a hybrid functional's, and we haven't tested it against measurement.", "With spin–orbit coupling a gap in r²SCAN is usually too narrow, so it needn't be nearer the real one than the gap without."], "caution": "Some of these results are doubtful; see the notes after them.", "values": {"electron_mass_mₑ": 19, "electron_masses_by_direction_mₑ": {"in the ab plane": "over 50", "along c": 7.7}, "electron_density_of_states_mass_mₑ": 22, "effective_density_of_conduction_states_at_300_K_per_cm3": 2.6e+21, "conduction_bottom_at": "zone-boundary point k = (0.5, 0.5, 0.5)", "distance_to_the_next_conduction_band_eV": 0.01, "hole_mass_mₑ": 2.0, "hole_masses_by_direction_mₑ": {"in the ab plane": 1.5, "along c": 4.7}, "hole_density_of_states_mass_mₑ": 8.9, "effective_density_of_valence_states_at_300_K_per_cm3": 6.6e+20, "valence_top_at": "zone-boundary point k = (0.5, 0, 0.5)", "distance_to_the_next_valence_band_eV": 0.0}, "structure": {"cell": {"a": 7.1, "c": 6.238}, "sites": [["La", "2a", 0, 0, 0], ["Pa", "2c", 0, 0.5, 0.25], ["Si", "2b", 0, 0, 0.5], ["Si", "2d", 0, 0.5, 0.75], ["O", "8i", 0.1857, 0, 0.6579], ["O", "8i", 0.3305, 0, 0.074]], "relaxed_in": "r²SCAN", "starting_structure": "a calculated one from the Alexandria database"}, "ground_state": {"method": "r²SCAN", "program": "dft", "energy_above_hull_meV_per_atom": 48, "magnetic_order": "none"}, "notes_on_the_results": {"notes": ["Electrons, whose edge lies at the zone-boundary point k = (0.5, 0.5, 0.5): 83 mₑ in the ab plane and 7.65 along c, with a harmonic mean of 19.4. Their density-of-states mass, with all bands and valleys, is 22.1 mₑ. At the edge's own wavevector, the next band lies 0.17 eV higher. Among the states within 0.1 eV of the edge, that vertical distance falls to about 0.01 eV."], "on_the_method": {"known_error": "We have no test on bands as narrow as its electrons', whose masses depend strongly on the functional, and whose real carriers often hop as small polarons."}}, "run_times": {"this_property": ["r²SCAN single point with band energies, 2 runs (12 atoms, 4×4×4 k-mesh): 13 s (bands at 40 k-points) and 17 s (bands at 83 k-points) on 4 vCPUs (Intel Xeon).", "r²SCAN single point with band energies, 4 runs (12 atoms, 4×4×4 k-mesh): from 7 s (bands at 253 k-points) to 25 s (bands at 320 k-points) on 16 vCPUs (Intel Xeon), summing to 64 s.", "BoltzTraP2, band interpolation and Boltzmann transport (12 atoms, 10 bands, 567 irreducible k-points): 37 s on 4 vCPUs (Intel Xeon).", "Together these used 22 vCPU-minutes."]}}